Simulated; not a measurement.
{"formula": "Cu6BeSnS8", "space_group": "F-43m", "property": "relaxed structure and formation energy", "method": {"name": "r²SCAN", "program": "dft", "known_error": "On compounds other than oxides and halides in our tests, it missed measured formation enthalpies by 0.06 eV per atom and volumes by 1.6% on average. Its competing phases and elements may have used any of our builds. Put on one zero, their energies agreed within 0.13 meV per atom in nine of ten, but about one magnetic run in fifty ended in another state."}, "notes": ["A learned potential took the relaxation's first steps, and DFT finished it. No distortion of lower symmetry was looked for, except any that an order of spins or orbitals brings, so the crystal may be unstable against one.", "The values with spin–orbit coupling rest on a further run, with no atom moved. All the others leave it out.", "The hull is built from a list of measured and predicted phases of these elements, in the same method. Most of those were relaxed by a learned potential and then loosely by DFT, which in a few left the potential's cell as it was.", "In our tests the cohesive energies of 22 transition metals missed by 0.4 eV per atom on average, and a compound carries its elements' errors in proportion.", "The states at the Fermi level are averaged over about 0.1 eV.", "A label such as S1 counts that element's sites, in the structure's order.", "The formation energy is relative to fcc Cu, hcp Be, grey Sn and orthorhombic S₈.", "Our list of phases has no other structure of this formula, so none was compared."], "values": {"formation_energy_eV_per_atom": -0.442, "energy_above_hull_meV_per_atom": 38, "cohesive_energy_eV_per_atom": 3.82, "band_gap_eV": 0.0, "states_at_fermi_level_per_eV_per_atom": 0.67, "unenhanced_sommerfeld_coefficient_mJ_per_K2_per_mol_of_atoms": 1.58, "density_g_per_cm3": 4.46, "volume_Å3_per_atom": 17.83, "magnetic_order": "none", "formation_energy_with_spin_orbit_eV_per_atom": -0.442, "band_gap_with_spin_orbit_eV": 0.0, "states_at_fermi_level_with_spin_orbit_per_eV_per_atom": 0.67, "dimensions_of_bonding": 3, "is_polar": false, "nearest_neighbours_Å": {"Be–S": 2.13, "Cu–S": 2.25, "Sn–S": 2.4}, "neighbours": {"Cu": "4 S (2 at 2.25 and 2 at 2.29 Å) [CuS₄ tetrahedron, angles 98 to 120°]", "Be": "4 S at 2.13 Å [BeS₄ tetrahedron]", "Sn": "4 S at 2.40 Å [SnS₄ tetrahedron]", "S1": "1 Be at 2.13 Å and 3 Cu at 2.25 Å", "S2": "3 Cu at 2.29 Å and 1 Sn at 2.40 Å"}, "shortest_distances_of_other_pairs_Å": {"Cu–Cu": 3.54, "Cu–Be": 3.7, "Cu–Sn": 3.7}, "lowest_mixture_of_other_formulas": [{"formula": "Cu3SnS4", "space_group": "I-42m", "share_of_atoms": 0.5, "formation_energy_eV_per_atom": -0.435, "structure_is_from": "Alexandria"}, {"formula": "CuS", "space_group": "R-3m", "share_of_atoms": 0.375, "formation_energy_eV_per_atom": -0.293, "structure_is_from": "our own calculations"}, {"formula": "BeS", "space_group": "F-43m", "share_of_atoms": 0.125, "formation_energy_eV_per_atom": -1.222, "structure_is_from": "the Materials Project"}], "energy_above_that_mixture_meV_per_atom": 38}, "structure": {"cell": {"a": 10.45}, "sites": [["Cu", "24f", 0.2394, 0, 0], ["Be", "4c", 0.25, 0.25, 0.25], ["Sn", "4d", 0.75, 0.75, 0.75], ["S", "16e", 0.1322, 0.1322, 0.1322], ["S", "16e", 0.6174, 0.6174, 0.6174]], "relaxed_in": "r²SCAN", "before_relaxation": {"source": "a calculated one, made by putting other elements into a structure from the Materials Project or the Crystallography Open Database and relaxing it with the learned potential PET-OMat", "space_group": "F-43m", "cell": {"a": 10.515}, "sites": [["Cu", "24f", 0.2388, 0, 0], ["Be", "4c", 0.25, 0.25, 0.25], ["Sn", "4d", 0.75, 0.75, 0.75], ["S", "16e", 0.1328, 0.1328, 0.1328], ["S", "16e", 0.6168, 0.6168, 0.6168]]}}, "notes_on_the_results": {"notes": ["Through its 4 S, Cu shares corners with 8 Cu (Cu–S–Cu 104 to 114°), 2 Be and 2 Sn. Through its 4 S, Be shares corners with 12 Cu. Through its 4 S, Sn shares corners with 12 Cu.", "The CuS in the mixture lies 8 meV per atom below a measured form, which is in space group P6_3/mmc (COD 9009723).", "No lower state came from starting with parallel or opposed spins. The first, coarse run had moments, which died in the relaxation."]}, "run_times": {"relaxation_and_ground_state": ["The learned potential PET-MAD, first guess at the structure, which DFT may not use (16 atoms): 12 s on 4 vCPUs (Intel Xeon).", "r²SCAN single point, 11 runs: from 8 s (16 atoms, 5×5×5 k-mesh, light settings) to 2.5 min (32 atoms, 64 k-points, spin-polarised, light settings) on 4 vCPUs, summing to 8.7 min.", "r²SCAN single point (16 atoms, 5×5×5 k-mesh, spin-polarised, light settings): 5 s on 16 vCPUs (AMD EPYC).", "r²SCAN relaxation, 2 runs (16 atoms, 5×5×5 k-mesh, spin-polarised, 4 steps): 40 to 50 s each on 4 vCPUs (Intel Xeon 6975P-C).", "r²SCAN single point with band energies (16 atoms, 6×6×6 k-mesh, bands at 47 k-points): 39 s on 4 vCPUs (Intel Xeon 6975P-C).", "r²SCAN single point with density of states (16 atoms, 4×4×4 k-mesh, 8×8×8 k-mesh for the density of states): 13 s on 4 vCPUs (AMD EPYC 9R45).", "r²SCAN+SOC single point with density of states (16 atoms, 4×4×4 k-mesh, 8×8×8 k-mesh for the density of states): 1.8 min on 4 vCPUs (Intel Xeon Platinum 8488C).", "Together these used 53 vCPU-minutes."]}}